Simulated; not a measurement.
{"formula": "ZrPoS", "space_group": "P3m1", "property": "optical response and colour of a metal", "method": {"name": "r²SCAN+rVV10", "program": "dft", "known_error": "In our tests on 21 metals, its reflectance near 633 nm missed the measured one by 4 percentage points in the median, but by 19 to 28 in copper, TiN and AuAl₂, and in an earlier test by 38 in VN."}, "notes": ["The spectrum is that of independent particles, without local fields or spin–orbit coupling. The free electrons' damping isn't calculated, but taken as 0.1 eV. The transitions between bands are smeared by 0.1 eV, and their lifetimes, which would smooth peaks and dips, are left out.", "A reflectance is a flat surface's at normal incidence, and the colour is that of its mirror reflection in daylight. They and ε are means over polarisations. The film is free-standing and has that mean ε, and the sunlight is AM1.5G. The sphere is far smaller than the wavelength, and a value for a range is a mean over photon energy.", "Local fields would change ε most for light polarised perpendicular to its layers.", "The lowest plasmon is taken as the first energy at which ε₁ rises through zero with an ε₂ under 2, or under 5 if that zero is sharp. The strongest peak of energy loss can lie far higher.", "The remaining notes are on the crystal's structure and ground state.", "Nearly all the compounds of Po from which the hull is built are copies of like elements' compounds, so a missing competing phase is likelier than usual."], "values": {"unscreened_plasma_energy_of_free_electrons_eV": 1.68, "least_unscreened_plasma_energy_over_polarisations_eV": 0.43, "polarisation_of_plasmon_and_onset": "across c", "lowest_plasmon_eV": 6.95, "interband_onset_eV": null, "reflectance_percent": {"450 nm": 33, "550 nm": 31, "633 nm": 38, "650 nm": 40}, "permittivity_at_633_nm": {"ε1": 3.9, "ε2": 6.6}, "interband_ε2": {"0.5 eV": 2.7, "0.75 eV": 13, "1 eV": 16, "1.25 eV": 31, "1.5 eV": 16, "2 eV": 6.5, "3 eV": 7.4, "5 eV": 8.9}, "colour_CIELAB": {"L*": 64, "a*": 5, "b*": 0, "C*": 5}, "sunlight_absorbed_by_an_opaque_piece_percent": 57, "daylight_through_a_10_nm_film_percent": 51, "width_of_hyperbolic_range_eV": 0.02, "absorption_of_a_small_sphere_in_water_um2_per_um3": {"400 to 700 nm": 17, "700 to 1350 nm": 4.2}, "mean_interband_ε2_from_800_to_2500_nm": 18}, "structure": {"cell": {"a": 3.855, "c": 6.491}, "sites": [["Zr", "1a", 0, 0, 0], ["Po", "1b", "1/3", "2/3", 0.3114], ["S", "1c", "2/3", "1/3", 0.8058]], "relaxed_in": "r²SCAN+rVV10", "starting_structure": "a guess, made by putting other elements into another crystal's structure, with its cell estimated from like compounds, by learned potentials and a fit to DFT's volumes"}, "ground_state": {"method": "r²SCAN+rVV10", "program": "dft", "energy_above_hull_meV_per_atom": 33, "magnetic_order": "none"}, "notes_on_the_results": {"notes": ["The free electrons' plasma energy is 1.68 eV (2.0 across c and 0.4 along c). The plasmon is given for light polarised across c, where the crystal conducts best. That polarisation's ε₁ first rises through zero at 0.38 eV, but with an ε₂ of 8.1 that is too damped to count as a plasmon. The lowest zero that is sharp, or has little loss, is the plasmon at 6.95 eV. By axis, the lowest plasmons are: 6.95 eV (a zero at 0.38 eV is too damped) across c and none under 8 eV (a zero at 5.86 eV is too damped) along c.", "Up to 8 eV, the mean ε₂ of the transitions between bands has local peaks of 31 at 1.3 eV, 10 at 5.4 eV and 7.0 at 7.4 eV. For light polarised across c, the ε₂ of the transitions between bands is already over 1 at 0.3 eV, the lowest energy that is looked at, so no onset is given. A clear window, in which it stays under 1 just above the plasmon, is looked for only where the plasmon lies under 5 eV.", "At 633 nm, by axis, ε is −0.88 + 7.0i across c and 13 + 5.8i along c. Depending on the polarisation, it reflects 39% across c and 35% along c, a contrast of 4 points.", "Between 0.5 and 5 eV, a small sphere of it in water absorbs with its most prominent peak at 1.98 eV, where its cross-section for each volume is 19 μm² per μm³ and ε is −0.60 + 6.8i for the polarisation that absorbs most. By 5 eV that cross-section has risen further, to 36. The sphere's plasmon needs ε₁ near −3.5 and a small ε₂.", "From 5.87 eV to 6.95 eV, ε₁ is negative for one polarisation and positive for another, and that is the widest of several such stretches. But to count as hyperbolic it has to be larger in size than ε₂ in both, and no such range is 0.05 eV wide. Within that stretch it comes nearest at 6.82 eV, where ε is −1.2 + 3.6i across c and 1.6 + 4.6i along c.", "The remaining notes are on the crystal's structure and ground state.", "Spin–orbit coupling takes the ground state's density of states at the Fermi level from 0.26 to 0.34 per eV per atom."]}, "run_times": {"this_property": ["r²SCAN+rVV10 single point with independent-particle optics (3 atoms, 847 k-points, 29 empty bands, k·p interpolation between the k-points): 14 min on 4 vCPUs (Intel Xeon)."]}}